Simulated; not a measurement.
{"formula": "Ba2SrMoO6", "space_group": "C2/m", "property": "Bader charges", "method": {"name": "r²SCAN, with Bader's analysis of the density", "program": "our DFT code", "known_error": "In our tests on over 100 crystals, our DFT code's and VASP's mean charges of an element differed by 0.01 e in the median, and by about 0.3 e at most, in perchlorates, where our DFT code's match a calculation with all the electrons."}, "notes": ["A Bader charge is not an oxidation state: in a salt it's usually smaller, and in an alloy it also counts how the atoms share the space.", "Our own script averages the atoms' charges, and gives any maximum of the density on a bond between two like atoms of a non-metal or metalloid to those atoms.", "The remaining notes are on the crystal's structure and ground state.", "The gap in r²SCAN is typically 20 to 30% too narrow, by our tests."], "structure": {"cell": {"a": 10.422, "b": 6.023, "c": 6.133, "beta": 124.99}, "sites": [["Ba", "4i", 0.2476, 0, 0.7404], ["Sr", "2a", 0, 0, 0], ["Mo", "2d", 0, 0.5, 0.5], ["O", "4i", 0.2818, 0, 0.209], ["O", "8j", 0.0407, 0.2747, 0.3238]], "relaxed_in": "r²SCAN", "starting_structure": "a calculated one from the Alexandria database"}, "values": {"mean_charges_e": {"Ba": 1.6, "Sr": 1.58, "Mo": 2.89, "O": -1.28}, "mean_basin_volumes_Å3": {"Ba": 23.8, "Sr": 15.5, "Mo": 8.3, "O": 14.4}}, "ground_state": {"method": "r²SCAN", "program": "our DFT code", "energy_above_hull_meV_per_atom": 0, "magnetic_order": "none"}, "run_times": {"this_property": ["Our DFT code, r²SCAN single point with Bader charges (10 atoms, 6×6×6 k-mesh): 11 s on 4 vCPUs (AMD EPYC)."]}}